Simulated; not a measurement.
{"formula": "Zr2Ni3Si", "space_group": "R-3m", "property": "orbital make-up of the electronic states", "method": {"name": "r²SCAN, with Löwdin's projections of the states", "program": "our DFT code", "known_error": "In our tests on 61 crystals, our DFT code and VASP agreed within 0.05 eV on a centre and 1 point on a share nine times in ten, but another choice of orbitals often changes a share by 10 to 60% of itself, and typically moves a centre by 0.1 eV, or by 0.3 for an early metal's d and 0.7 for a metal's p."}, "notes": ["Our DFT code projects the states on free atoms' orbitals, made orthogonal by Löwdin's method, and our own script averages over energy, so counts and shares are approximate.", "A shell's centre is the mean energy of the middle 80% of its filled states, over all its element's atoms, and its marks are the means around their 10% and 90% points. Its count includes its share of the bonds, so a formally empty shell has one too.", "Energies are from the Fermi level, and states are counted down to −12 eV, or −17 for Zr 4d and Si 3p. A shell may have gaps between its marks, so its centre is a mean and needn't be a level. Weight in a distant band can pull a mark far out, and the centre too.", "Densities of states are of both spins, and are converged to about 5%, except beside narrow peaks and in dips. Those at the Fermi level are averaged over about 0.1 eV, so beside a steep edge they take in its tail.", "The rest of the states lies in shells that aren't named, such as most elements' outer s, or in no orbital, as between the atoms. Most metals' empty p shells aren't projected on, so their neighbours' counts and shares take in part of that weight."], "caution": "The crystal's structure or ground state is in some doubt; see the notes after the results.", "values": {"filled_shells": {"Zr 4d": {"electrons_per_atom": 3.2, "centre_eV": -2.58, "lower_mark_eV": -5.5, "upper_mark_eV": -0.4}, "Ni 3d": {"electrons_per_atom": 8.8, "centre_eV": -2.5, "lower_mark_eV": -3.9, "upper_mark_eV": -1.2}, "Si 3p": {"electrons_per_atom": 3.1, "centre_eV": -4.19, "lower_mark_eV": -6.3, "upper_mark_eV": -1.2}}, "states_at_the_fermi_level_per_eV_per_atom": 0.86, "mean_states_per_eV_per_atom_in_ranges_from_the_fermi_level": {"−1.5 to 0 eV": 0.84, "−0.3 to 0 eV": 0.72, "0 to 0.3 eV": 1.49, "0 to 1.5 eV": 0.8}, "shares_at_the_fermi_level_percent": {"Zr 4d": 45, "Ni 3d": 43, "Si 3p": 4, "the rest": 8}, "states_at_the_fermi_level_per_eV_per_atom_of_its_element": {"Zr 4d": 1.16, "Ni 3d": 0.74, "Si 3p": 0.19}}, "structure": {"cell": {"a": 4.956, "c": 11.772}, "sites": [["Zr", "6c", 0, 0, 0.3767], ["Ni", "9d", 0.5, 0, 0.5], ["Si", "3a", 0, 0, 0]], "relaxed_in": "r²SCAN", "starting_structure": "a calculated one from the Alexandria database"}, "ground_state": {"method": "r²SCAN", "program": "our DFT code", "energy_above_hull_meV_per_atom": 78, "magnetic_order": "none"}, "notes_on_the_results": {"notes": ["Within 1.5 eV of the Fermi level the density of states, per eV and atom and averaged over about 0.1 eV, is highest (2.28) at the lower end of that range. Within 1.5 eV of the Fermi level it is lowest (0.32) at +1.10 eV.", "The remaining notes are on the crystal's structure and ground state.", "Another structure of this formula, one from the Materials Project in space group P6_3/mmc, lies 26 meV per atom below the crystal."]}, "run_times": {"this_property": ["Our DFT code, r²SCAN single point with density of states (6 atoms, 9×9×9 k-mesh, 16×16×16 k-mesh for the density of states): 17 s on 16 vCPUs (Intel Xeon)."]}}